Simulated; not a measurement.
{"formula": "PaNH2", "space_group": "Pmmn", "property": "refractive index and optical absorption", "method": {"name": "r²SCAN by independent particles, moved to HSE06's gap, without excitons, local fields, phonons or spin–orbit coupling", "program": "dft", "known_error": "In our tests on 54 crystals with direct gaps over 1.2 eV, it missed the refractive index measured below the gap by 3% on average, while Abbe numbers were about a quarter too high, and absorption near the edge was often only half the measured."}, "notes": ["If p, d or f levels of Pa form a band edge, spin–orbit coupling mixes them, which can brighten a weak or forbidden transition, though not one that parity forbids, and can shrink the spread between polarisations. r²SCAN misplaces the f levels of Pa, so the transitions from or to them are unreliable.", "The onsets share the error of HSE06's gap. In our three tests on gaps that end in an empty f level, HSE06 without spin–orbit coupling lay 0 to 1.1 eV above the measured optical gap.", "Coordinates of k are in the reciprocal axes of the conventional cell.", "The remaining notes are on the crystal's structure and ground state.", "Few compounds of Pa have been made, so a missing competing phase is likelier than usual.", "The ground state's two gaps alone don't show whether spin–orbit coupling has inverted the bands."], "caution": "Some of these results are doubtful; see the notes after them.", "structure": {"origin_choice": 2, "cell": {"a": 3.71, "b": 4.204, "c": 5.25}, "sites": [["Pa", "2a", 0.25, 0.25, 0.2228], ["N", "2b", 0.25, 0.75, 0.0381], ["H", "4e", 0.25, 0.5152, 0.5953]], "relaxed_in": "r²SCAN", "starting_structure": "a calculated one from the Alexandria database"}, "values": {"refractive_index_at_long_wavelengths": 3.33, "electronic_permittivity": 11.1, "refractive_index_at_589_nm": 3.44, "refractive_index_at_589_nm_by_polarisation": {"along a": 3.44, "along b": 3.45, "along c": 3.43}, "birefringence_at_long_wavelengths": 0.218, "birefringence_at_589_nm": 0.02, "abbe_number": null, "onset_of_direct_absorption_at_1_per_μm_eV": 1.05, "onset_above_band_gap_eV": 0.22, "onset_of_direct_absorption_at_10_per_μm_eV": 1.66, "direct_absorption_at_589_nm_per_μm": 14, "efficiency_of_an_ideal_solar_cell_0.5_μm_thick_by_direct_absorption_percent": 24.0}, "ground_state": {"method": "r²SCAN", "program": "dft", "energy_above_hull_meV_per_atom": 0, "magnetic_order": "none"}, "notes_on_the_results": {"notes": ["Every transition is moved up by 0.43 eV, which makes the least direct gap 0.90 eV, as in HSE06. The band gap in HSE06 is 0.83 eV, and without phonons nothing is absorbed between the two.", "The transition across r²SCAN's least direct gap, at a point near k = (0, 0, 0.22), is weak: its Kane energy 2|p|²/m is 0.15 eV, as a mean over polarisations (0.00 along a, 0.45 along b and 0.00 along c). The first transition at that point whose mean Kane energy is 1 eV or more lies 0.61 eV higher.", "Some polarisation reaches 1 per μm at 0.91 eV, and at 1.48 eV all of them do, a spread of 0.57 eV. By axis, it is first reached at 1.13 eV along a, 0.91 eV along b and 1.48 eV along c.", "Up to 8 eV, the mean ε₂, smoothed by 0.1 eV, has a peak of 15 at 3.8 eV.", "Light of 589 nm lies above the direct gap, so the index there is the real part of a complex one, which we haven't tested and which can change fast with the wavelength. The mean index rises by 0.0097 from 656 to 486 nm, for an Abbe number of 252.1, which doesn't count, since the crystal absorbs at or near those wavelengths.", "Sunlight (AM1.5G) offers 52.9 mA/cm² above the band gap of 0.83 eV, of which a film 500 nm thick on a mirror, with no reflection at its front, absorbs 48.2 by direct transitions. With only the radiative loss of a perfect absorber with that gap, a film's efficiency would be 24.0%.", "Spin–orbit coupling, which is left out, widens the least direct gap by 0.06 eV, and may move the onsets by as much.", "The remaining notes are on the crystal's structure and ground state.", "In r²SCAN, a gap as narrow as this crystal's is often half the real one, or less."]}, "run_times": {"this_property": ["HSE06 single point with band energies (8 atoms, 216 k-points, bands at 7 k-points): 67 s on 16 vCPUs (AMD EPYC).", "HSE06 single point (8 atoms, 216 k-points): 22 s on 16 vCPUs (AMD EPYC).", "r²SCAN single point with independent-particle optics (8 atoms, 420 k-points, 210-point k-mesh for the optics, 65 bands, k·p interpolation between the k-points): 46 s on 4 vCPUs (Intel Xeon).", "r²SCAN single point with independent-particle optics (8 atoms, 420 k-points, 1 k-point for the optics, 34 empty bands): 14 s on 4 vCPUs (Intel Xeon).", "Together these used 28 vCPU-minutes."]}}